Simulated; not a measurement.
{"formula": "TlAgUSe3", "space_group": "Cmcm", "property": "Bader charges", "method": {"name": "r²SCAN+rVV10, with Bader's analysis of the density", "program": "our DFT code", "known_error": "In our tests on over 100 crystals, our DFT code's and VASP's mean charges of an element differed by 0.01 e in the median, and by about 0.3 e at most, in perchlorates, where our DFT code's match a calculation with all the electrons."}, "notes": ["A Bader charge is not an oxidation state: in a salt it's usually smaller, and in an alloy it also counts how the atoms share the space.", "Our own script averages the atoms' charges, and gives any maximum of the density on a bond between two like atoms of a non-metal or metalloid to those atoms.", "The values leave out spin–orbit coupling.", "The remaining notes are on the crystal's structure and ground state.", "A partly filled 5f shell has several states in r²SCAN, and a calculation can end in one that is up to 0.1 eV per atom above the lowest, with another gap and another ranking of the magnetic orders.", "The ground state's moments on uranium are the spins alone, without the orbital moments that spin–orbit coupling brings. The real moments on uranium, and their order, may be quite different, or they may vanish.", "r²SCAN puts the filled 5f levels of uranium too high and the empty ones too low, so the real gap may be much wider than r²SCAN's. The ground state leaves out spin–orbit coupling, which may narrow or close its gap.", "r²SCAN+rVV10 can choose the wrong magnetic order, or give one to a crystal that really has none."], "caution": "The crystal's structure or ground state is in some doubt; see the notes after the results.", "structure": {"cell": {"a": 4.235, "b": 13.965, "c": 10.858}, "sites": [["Tl", "4c", 0, 0.2534, 0.25], ["Ag", "4c", 0, 0.5497, 0.25], ["U", "4a", 0, 0, 0], ["Se", "4c", 0, 0.9318, 0.25], ["Se", "8f", 0, 0.3656, 0.5381]], "relaxed_in": "r²SCAN+rVV10", "starting_structure": "a calculated one from the Open Quantum Materials Database"}, "values": {"mean_charges_e": {"Tl": 0.61, "Ag": 0.17, "U": 1.95, "Se": -0.91}, "mean_basin_volumes_Å3": {"Tl": 29.6, "Ag": 19.8, "U": 20.6, "Se": 30.2}}, "ground_state": {"method": "r²SCAN+rVV10", "program": "our DFT code", "energy_above_hull_meV_per_atom": 0, "magnetic_order": "antiferromagnetic", "kind_of_order_is_decided_in_this_method": false}, "notes_on_the_results": {"notes": ["The remaining notes are on the crystal's structure and ground state.", "The magnetic order is undecided, since the lowest states are too close to rank with confidence."]}, "run_times": {"this_property": ["Our DFT code, r²SCAN+rVV10 single point with Bader charges (24 atoms, 160 k-points, spin-polarised): 13 min on 32 vCPUs (Intel Xeon)."]}}